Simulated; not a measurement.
{"formula": "Y2IrO6", "space_group": "P2_1/c", "property": "surface energy and band edges", "of": {"face": "(1 0 -2)", "termination": "O, with O at 0.57 Å and Y at 0.68 Å beneath it as cut"}, "method": {"name": "r²SCAN on a slab, with HSE06 for the band edges that are marked so", "program": "dft", "known_error": "Magnets with a gap are untested, and on ten faces of other crystals ionisation energies were on average 0.8 eV too low in r²SCAN and 0.4 eV off in HSE06, and up to 1.7 and 1.1 too low."}, "notes": ["The slab was started in the crystal's magnetic order, and no other was tried at the face.", "The moments are sizes, for each element's outermost atoms, however deep those lie. Each is within a sphere whose radius is about 0.4 of its atom's shortest bond, so a change in that bond at the face changes the value by that alone.", "The cut breaks 14.2 Y–O (2.24 to 2.52 Å) bonds per nm², for the two new faces together.", "The slab's atoms weren't shaken in DFT, so any distortion that orders the orbitals at the face may have been missed. In our tests with a U on six faces whose ions have a choice of orbitals, shaking lowered two surface energies, by 12 and 23%.", "The slab is bare and stoichiometric. A learned potential (PET-OMat) chose its cut and starting positions, from which r²SCAN relaxed it, with its middle held. A reconstruction may have been missed.", "The values leave out spin–orbit coupling.", "The remaining notes are on the crystal's structure and ground state.", "The magnetic orders were compared without spin–orbit coupling, which is strong on Ir, and can change which is lowest.", "r²SCAN can choose the wrong magnetic order, or give one to a crystal that really has none."], "caution": "The crystal's structure or ground state is in some doubt; see the notes after the results.", "values": {"surface_energy_J_per_m2": 0.74, "ionisation_energy_eV": 6.43, "electron_affinity_eV": 5.77, "ionisation_energy_hse06_eV": 7.33, "electron_affinity_hse06_eV": 5.5, "gap_at_face_eV": 0.66, "tensile_surface_stress_averaged_over_directions_N_per_m": -0.3, "outer_atoms_move_out_from_slab_middle_A": {"O": -0.1}, "moment_within_spheres_of_topmost_atoms_μB": {"Ir": 1.04}, "their_moment_within_spheres_in_the_crystal_μB": {"Ir": 1.13}}, "structure": {"cell": {"a": 5.304, "b": 5.824, "c": 8.869, "beta": 121.13}, "sites": [["Y", "4e", 0.2963, 0.0884, 0.7573], ["Ir", "2a", 0, 0, 0], ["O", "4e", 0.0809, 0.0678, 0.2321], ["O", "4e", 0.2326, 0.7229, 0.0841], ["O", "4e", 0.3506, 0.1664, 0.0524]], "relaxed_in": "r²SCAN", "starting_structure": "a calculated one from the Alexandria database", "slab": {"atoms": 90, "thickness_A": 20.8, "surface_cell": {"a": 5.82, "b": 9.69, "gamma": 90.0}}}, "ground_state": {"method": "r²SCAN", "program": "dft", "energy_above_hull_meV_per_atom": 38, "magnetic_order": "antiferromagnetic"}, "notes_on_the_results": {"notes": ["The remaining notes are on the crystal's structure and ground state.", "Without a U, the gap in r²SCAN of a compound with moments on an open d shell can be several times too narrow."]}, "run_times": {"this_property": ["The learned potential PET-OMat, first guess at the structure, which DFT may not use (18 atoms): 7 s on 4 vCPUs (Intel Xeon).", "The learned potential PET-OMat, screening and relaxations of candidate slabs, 3 runs (at most 96 atoms): from 2.1 min (1 face) to 11 min (16 faces) on 16 vCPUs, summing to 15 min.", "r²SCAN relaxation in a fixed cell (54 atoms, 12 k-points, spin-polarised, cell with vacuum, 6 steps): 75 s on 16 vCPUs (AMD EPYC).", "r²SCAN single point (54 atoms, 15 k-points, spin-polarised, cell with vacuum): 1.7 min on 4 vCPUs (Intel Xeon 6975P-C).", "r²SCAN single point, 2 runs (18 atoms, spin-polarised): 11 s (135 k-points) and 20 s (144 k-points) on 16 vCPUs (AMD EPYC).", "r²SCAN relaxation in a fixed cell, 5 runs (spin-polarised, cell with vacuum): from 76 s (36 atoms, 15 k-points, 6 steps) to 2.9 min (54 atoms, 15 k-points, 5 steps) on 16 vCPUs, summing to 10 min.", "r²SCAN single point, 9 runs (spin-polarised): from 17 s (18 atoms, 144 k-points) to 1.8 min (90 atoms, 18 k-points, cell with vacuum) on 16 vCPUs (AMD EPYC), summing to 7.8 min.", "r²SCAN single point with band energies, 5 runs (spin-polarised): from 7 s (18 atoms, 36 k-points, bands at 1 k-point) to 3.2 min (90 atoms, 18 k-points, bands at 22 k-points, cell with vacuum) on 16 vCPUs (AMD EPYC), summing to 9.0 min.", "HSE06 single point with band energies (18 atoms, 36 k-points, bands at 5 k-points, spin-polarised): 39 s on 16 vCPUs (AMD EPYC).", "HSE06 single point, 3 runs (spin-polarised, cell with vacuum): from 3.3 min (36 atoms, 12 k-points) to 5.0 min (54 atoms, 8 k-points) on 16 vCPUs (AMD EPYC), summing to 12 min.", "Together these used 15 vCPU-hours.", "These runs were for 3 cuts of its faces together."]}}